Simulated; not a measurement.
{"formula": "Rb2FeNpO6", "space_group": "Fm-3m", "property": "electric field gradients and quadrupole couplings", "method": {"name": "r²SCAN+U (U = 2.5 eV on Fe and 1 eV on Np)", "program": "dft", "known_error": "In our tests on 74 crystals, none a known magnet or with a U, 83 quadrupole couplings lay typically 10% from the measured ones, but small ones can be far off, and in four salts with nearly degenerate d orbitals Fe's Mössbauer splittings were mostly 1.6 to 3 times too large."}, "notes": ["The gradients are for atoms at rest. Vzz is the tensor's principal value of largest size. A coupling is the size of eQVzz/h, for the isotope's tabulated quadrupole moment Q (Stone, IAEA, INDC(NDS)-0833, 2021).", "Spin–orbit coupling is left out, which can move the gradients at and beside Np. In our tests it moved some heavy elements' by next to nothing, and Bi's in Bi₂Se₃ by over half.", "The gradients are those of the magnetic state, whose order, uneven filling of the orbitals or slight distortion can give a site a gradient or an asymmetry that the structure's symmetry forbids. Where it makes a site's atoms differ, the largest is given. An NQR line leaves out the hyperfine field of that order, which would split it.", "The remaining notes are on the crystal's structure and ground state.", "In our tests on oxides, the gap in r²SCAN with a U missed measured ones by 0.5 eV on average, and was about as often too wide as too narrow.", "With spin–orbit coupling a gap in r²SCAN+U is usually too narrow, so it needn't be nearer the real one than the gap without.", "r²SCAN+U can choose the wrong magnetic order, or give one to a crystal that really has none."], "structure": {"cell": {"a": 8.213}, "sites": [["Rb", "8c", 0.25, 0.25, 0.25], ["Fe", "4a", 0, 0, 0], ["Np", "4b", 0.5, 0.5, 0.5], ["O", "24e", 0.2524, 0, 0]], "relaxed_in": "r²SCAN+U (U = 2.5 eV on Fe and 1 eV on Np)", "starting_structure": "a calculated one from the Alexandria database"}, "values": {"sites": {"Rb": {"Vzz_1e21_V_per_m2": 0.011, "asymmetry": 0.0, "isotope": "87Rb", "quadrupole_coupling_size_MHz": 0.034, "highest_NQR_line_MHz": 0.017}, "Fe": {"Vzz_1e21_V_per_m2": -0.043, "asymmetry": 0.0}, "Np": {"Vzz_1e21_V_per_m2": null}, "O": {"Vzz_1e21_V_per_m2": 6.54, "asymmetry": 0.0, "Vzz_axis": "along ⟨100⟩ (along its bonds to Fe and Np)", "isotope": "17O", "quadrupole_coupling_size_MHz": 4.05, "highest_NQR_line_MHz": 1.21}}}, "ground_state": {"method": "r²SCAN+U", "program": "dft", "energy_above_hull_meV_per_atom": 129, "magnetic_order": "antiferromagnetic"}, "notes_on_the_results": {"notes": ["In 10²¹ V/m², Vzz comes out as −0.14 (asymmetry 0.00) at Np. That isn't given as a value, since the f shell may be partly filled, and this calculation can't be relied on for which of its orbitals are filled.", "Among the atoms of O, Vzz lies along 3 different directions.", "By Löwdin's projections, O's p orbital along the axis of Vzz holds 1.52 electrons, and the two across it 1.68 each on average. These counts move charge from anions to cations, so they compare only between sites with like neighbours, and to about 0.03 electron. In our tests an imbalance of under 0.2 electron followed the gradient poorly."]}, "run_times": {"this_property": ["r²SCAN+U single point with electric field gradients (20 atoms, 216 k-points, spin-polarised): 17 s on 16 vCPUs (Intel Xeon).", "r²SCAN+U single point (20 atoms, 216 k-points, spin-polarised): 19 s on 16 vCPUs (AMD EPYC).", "Together these used 9.6 vCPU-minutes."]}}